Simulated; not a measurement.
{"formula": "LaPdBi", "space_group": "F-43m", "property": "the elastic constants, and the bulk, shear and Young's moduli, in HSE06", "method": {"name": "small strains in HSE06, starting from the crystal as relaxed in HSE06", "program": "dft", "run_in": "HSE06", "as_run": ["The DFT code strained the relaxed crystal in HSE06. Its stresses are corrected for a coarse k-mesh by runs of r²SCAN."], "in_general": "The crystal is relaxed in HSE06, with D3 dispersion if its ground state is in HSE06+D3 or has layers, chains or molecules, and strained slightly along each independent direction, in its magnetic order. Each cell's atoms are relaxed on a coarse k-mesh, and r²SCAN's change of stress on a fine one corrects for that, except in magnetic, correlated or nearly gapless insulators. The moduli are Hill's means at 0 K. The DFT code relaxes the crystal and each strained cell's atoms, and gives the stresses. Our own scripts combine them and fit the constants.", "caveats": ["Those differ slightly, which adds to the error of any difference between the runs, and can by itself fail a check."]}, "notes": ["The DFT code strained the relaxed crystal in HSE06. Its stresses are corrected for a coarse k-mesh by runs of r²SCAN."], "values": {"bulk_modulus_in_HSE06_in_GPa": 76, "shear_modulus_in_HSE06_in_GPa": 37, "Young's_modulus_in_HSE06_in_GPa": 95}, "structure": {"cell": {"a": 6.907}, "sites": [["La", "4a", 0, 0, 0], ["Pd", "4c", 0.25, 0.25, 0.25], ["Bi", "4b", 0.5, 0.5, 0.5]], "relaxed_in": "HSE06", "starting_structure": "a calculated one from the Materials Project"}, "notes_on_the_results": {"notes": ["Elastic constants in GPa (atoms relaxed under strains of about 1%): C₁₁ = 134, C₁₂ = 46.7, C₄₄ = 33.1.", "A polycrystal, by Hill's mean: bulk modulus 75.9 GPa, shear modulus 37.0 GPa, Young's modulus 95.5 GPa, Poisson's ratio 0.29.", "Held at the hybrid's lattice and not its own, and with its atoms relaxed, r²SCAN gives a bulk modulus of 78.7 GPa and a shear modulus of 35.5 GPa."]}, "run_times": {"this_calculation": ["r²SCAN relaxation in a fixed cell for the elastic constants (3 atoms, 15×15×15 k-mesh, 1 step): 30 s on 4 vCPUs (Intel Xeon).", "r²SCAN relaxation in a fixed cell for the elastic constants, 2 runs (3 atoms, 15×15×15 k-mesh): 37 s (5 steps) and 40 s (4 steps) on 16 vCPUs (AMD EPYC).", "HSE06 relaxation in a fixed cell for the elastic constants, 2 runs (3 atoms, 5×5×5 k-mesh, 1 step): 8 to 14 s each on 16 vCPUs (AMD EPYC).", "r²SCAN single point for the elastic constants, 2 runs (3 atoms, 5×5×5 k-mesh): 10 to 11 s each on 4 vCPUs (Intel Xeon).", "r²SCAN single point for the elastic constants, 2 runs (3 atoms, 15×15×15 k-mesh): 24 to 58 s each on 4 vCPUs.", "Together these used 35 vCPU-minutes."]}}